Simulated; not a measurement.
{"formula": "In2ZrF11", "space_group": "Ibam", "property": "electronic permittivity and Born charges", "method": {"name": "HSE06 perturbation theory, with the ions held, on the structure from r²SCAN, in its magnetic order", "program": "dft", "known_error": "In our tests of HSE06 on 15 magnetic insulators, beside four in which it gave no value or didn't finish, the electronic permittivity was typically 6% from the measured one, and no crystal's mean error was much over 10%, except in two compounds of Eu, whose values were 20 and 51% too high."}, "notes": ["The indices and the reflectance, at normal incidence, hold well below the gap and above the vibrations, and the polarisability is by Clausius and Mossotti's relation. A single permittivity is a mean over directions, and the single index and the reflectance follow from the mean electronic permittivity. The principal indices are listed lowest first, and the birefringence is their spread.", "Tensors have x along a and y in the plane of a and b, and a Born tensor is that of the atom at its site's listed position, with a row for each direction of the field. An element's sites are numbered in the structure's order.", "The remaining notes are on the crystal's structure and ground state.", "Where the moments lie on non-metals, the gap in r²SCAN can be far narrower than a hybrid functional's.", "r²SCAN can choose the wrong magnetic order, or give one to a crystal that really has none."], "caution": "Some of these results are doubtful; see the notes after them.", "structure": {"cell": {"a": 7.8, "b": 9.807, "c": 10.315}, "sites": [["In", "8j", 0.1659, 0.3049, 0], ["Zr", "4a", 0, 0, 0.25], ["F", "4d", 0.5, 0, 0], ["F", "8j", 0.1066, 0.6899, 0], ["F", "16k", 0.0978, 0.1665, 0.1453], ["F", "16k", 0.2089, 0.0734, 0.364]], "relaxed_in": "r²SCAN", "starting_structure": "a calculated one from the Alexandria database"}, "values": {"electronic_permittivity": 2.57, "refractive_index": 1.6, "principal_refractive_indices": [1.479, 1.538, 1.78], "birefringence": 0.301, "reflectance_below_the_gap": 0.054, "electronic_polarisability_Å3_per_formula_unit": 16.2, "electronic_permittivity_tensor": [[2.37, 0, 0], [0, 3.17, 0], [0, 0, 2.19]], "born_charges_e": [{"site": "In", "mean": 3.6, "tensor": [[3.71, 0.1, 0], [-1.44, 3.8, 0], [0, 0, 3.28]]}, {"site": "Zr", "mean": 5.12, "tensor": [[4.72, 0, 0], [0, 5.57, 0], [0, 0, 5.08]]}, {"site": "F1", "mean": 0.5, "tensor": [[-0.23, -1.33, 0], [-1.44, 1.97, 0], [0, 0, -0.23]]}, {"site": "F2", "mean": -1.44, "tensor": [[-1.64, -0.69, 0], [-0.63, -2.14, 0], [0, 0, -0.54]]}, {"site": "F3", "mean": -1.25, "tensor": [[-0.88, -0.55, 0.44], [-0.2, -1.58, 0.68], [0.32, 0.75, -1.29]]}, {"site": "F4", "mean": -1.24, "tensor": [[-1.28, -0.31, -0.48], [-0.51, -1.13, -0.59], [-0.67, -0.44, -1.3]]}]}, "ground_state": {"method": "r²SCAN", "program": "dft", "energy_above_hull_meV_per_atom": 81, "magnetic_order": "ferromagnetic", "kind_of_order_is_decided_in_this_method": false}, "notes_on_the_results": {"notes": ["Where the gap without exact exchange is narrow or closed, as it is here, HSE06's electronic permittivity can be far off.", "The structure's stability wasn't tested in HSE06. In r²SCAN a vibration at Γ is imaginary, at 41i cm⁻¹.", "The remaining notes are on the crystal's structure and ground state.", "The magnetic order is undecided, since the lowest states are too close to rank with confidence."]}, "run_times": {"this_property": ["HSE06 single point (28 atoms, 3×3×3 k-mesh, spin-polarised): 2.1 min on 16 vCPUs (Intel Xeon).", "HSE06 DFPT permittivity and Born charges with their ground state (28 atoms, 3×3×3 k-mesh, further k-points of its own for the field's response, spin-polarised): 13 min on 32 vCPUs (Intel Xeon).", "Together these used 7.3 vCPU-hours."]}}